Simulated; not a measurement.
{"series": "Quadrupole couplings: pairs of H in oxygen vacancies in amorphous In–Ga–Zn oxides with In:Zn = 1:2", "what_changes": "Ga's share of the cations, and the rate of cooling where the members' names differ in it", "about": "These values are gathered from the members' own records, and the series may have further members that aren't given here. A pair of members is compared in the methods that have both. The methods disagree on it if two put it in opposite orders, each by more than any stated margin, and it's otherwise too close to tell if one is within that margin. Signs are counted likewise. A percentage is null where the mean size is within the margin. Agreement between methods doesn't show that they're right.", "quantities": [{"quantity": "the mean over a film of the size of ²H's C_Q at a hydroxyl's H at charge +2, in MHz", "methods_and_checks": ["Plane-wave PAW DFT in VASP 6.6.1, with the potentials In_d, Ga_d_GW, Zn, O and H, at 450 eV, in a periodic amorphous cell of about 72 metal atoms, made self-consistent at the one k-point (¼, ¼, ¼). Each run begins with a rough one in PBEsol, which in a charged cell gives a BRMIX warning, as it starts from neutral atoms. Every run is a single point at a structure that r²SCAN relaxed in our DFT code, in a cell that a learned potential had quenched. A defect's structure is a minimum from a search about one site. It needn't be the lowest there, nor its charge the stable one. The cell has one defect for about 100 O, and a uniform background cancels any charge. Its O are matched to the perfect film's by the least movement, which also names any vacant site, and a distance from the defect is from the nearest of that site and its H. r²SCAN and LAK are meta-GGAs, and HSE06 is a screened hybrid. A quadrupole coupling, as NMR sees it, is C_Q = eQV_zz/h, where V_zz is the largest principal value in size of the electric field gradient at the nucleus, with the atoms at rest and no spin. η is that tensor's asymmetry, from 0 to 1, and near 1 the sign of C_Q means little. Q is 2.85783 for ²H, −25.58 for ¹⁷O, 772 for ¹¹⁵In, 107 for ⁷¹Ga and 122 for ⁶⁷Zn, in mb (Pyykkö, Mol. Phys. 116, 1328, 2018), the last good to 8%. The cores are frozen, so their polarisation is left out. The atoms described are any H, any hydroxyl's O, the nearest metal to any H on metal and, where electrons are trapped, the nearby metal or pair of metals whose spheres gain most s electrons in r²SCAN. Beside an H, those must also match the metals that hold the electrons in our DFT code. If that leaves no O or no metal, the most changed one is added, which is that within 4 Å whose 1s level the defect moves most, up or down. In, Ga and Zn count as bonded to O within 2.65, 2.35 and 2.5 Å, and to H within 2.45, 2.2 and 2.25, and H to O within 1.3. Against PySCF's r²SCAN with all electrons in 11 small molecules, the gradients at In, Ga and Zn were on average 10 to 12% too small with the usual potentials, and 2 to 4% with semicore ones, which free the next s and p shells. With either they were about 4% too small at O, and 3% too large at H. In four cells of amorphous InGaZnO₄, semicore potentials raised In's by 10%, Ga's by 9% and Zn's by 4%. No value here is corrected for that. In five defects' cells with the usual potentials, a cutoff of 600 eV or four k-points moved an element's in r²SCAN by under 1% on average. No larger cell was tried, and no second code has repeated a film. Against seven measured couplings of Zn, Ga and O in crystalline oxides and hydroxides, r²SCAN's median miss was 20%, which misses our bar of 15%, LAK's 20% and HSE06's 18%. r²SCAN's were 20 to 26% too small at three Ga, 43% at the one Zn, and up to 17% too large at three O. With semicore potentials, which we tried afterwards, its median miss was 18%. We found none at In or H, or in a film. Sites with no such form, which can be most of them, give no value. Two sites that lead to one form count once, and a quantity is over those that have it in all its methods. The methods share their atoms, so they can agree on a difference that is only the sample's scatter."], "members": [{"member": "In:Ga:Zn = 1:0:2, cooled at 10 K/ps", "note": "Over 7 values, with a standard error of about 0.017.", "r²SCAN": 0.241, "LAK": 0.24, "HSE06": 0.242}, {"member": "In:Ga:Zn = 1:1:2, cooled at 30 K/ps", "note": "Over 8 values, with a standard error of about 0.015. In 1, the form leaves a lasting rearrangement of the film.", "r²SCAN": 0.258, "LAK": 0.258, "HSE06": 0.26}, {"member": "In:Ga:Zn = 1:3:2, cooled at 10 K/ps", "note": "Over 8 values, with a standard error of about 0.013. In 1, the form leaves a lasting rearrangement of the film.", "r²SCAN": 0.246, "LAK": 0.245, "HSE06": 0.247}], "agreement": {"margin": 0.023, "all methods": {"on_each_member's_sign": {"agree": 3, "disagree": 0}, "on_each_pair's_order": {"agree": 0, "disagree": 0, "too_close_to_tell": 3}}, "LAK against r²SCAN": {"on_each_member's_sign": {"agree": 3, "disagree": 0}, "on_each_pair's_order": {"agree": 0, "disagree": 0, "too_close_to_tell": 3}, "mean_difference": -0.000667, "mean_absolute_difference_as_percent_of_the_mean_size": 0.3, "mean_absolute_difference_in_changes_between_members_as_percent_of_their_mean_size": null}, "HSE06 against r²SCAN": {"on_each_member's_sign": {"agree": 3, "disagree": 0}, "on_each_pair's_order": {"agree": 0, "disagree": 0, "too_close_to_tell": 3}, "mean_difference": 0.00133, "mean_absolute_difference_as_percent_of_the_mean_size": 0.5, "mean_absolute_difference_in_changes_between_members_as_percent_of_their_mean_size": null}}}, {"quantity": "the mean over a film of the size of ²H's C_Q at an H on metal at charge +2, in MHz", "methods_and_checks": ["Plane-wave PAW DFT in VASP 6.6.1, with the potentials In_d, Ga_d_GW, Zn, O and H, at 450 eV, in a periodic amorphous cell of about 72 metal atoms, made self-consistent at the one k-point (¼, ¼, ¼). Each run begins with a rough one in PBEsol, which in a charged cell gives a BRMIX warning, as it starts from neutral atoms. Every run is a single point at a structure that r²SCAN relaxed in our DFT code, in a cell that a learned potential had quenched. A defect's structure is a minimum from a search about one site. It needn't be the lowest there, nor its charge the stable one. The cell has one defect for about 100 O, and a uniform background cancels any charge. Its O are matched to the perfect film's by the least movement, which also names any vacant site, and a distance from the defect is from the nearest of that site and its H. r²SCAN and LAK are meta-GGAs, and HSE06 is a screened hybrid. A quadrupole coupling, as NMR sees it, is C_Q = eQV_zz/h, where V_zz is the largest principal value in size of the electric field gradient at the nucleus, with the atoms at rest and no spin. η is that tensor's asymmetry, from 0 to 1, and near 1 the sign of C_Q means little. Q is 2.85783 for ²H, −25.58 for ¹⁷O, 772 for ¹¹⁵In, 107 for ⁷¹Ga and 122 for ⁶⁷Zn, in mb (Pyykkö, Mol. Phys. 116, 1328, 2018), the last good to 8%. The cores are frozen, so their polarisation is left out. The atoms described are any H, any hydroxyl's O, the nearest metal to any H on metal and, where electrons are trapped, the nearby metal or pair of metals whose spheres gain most s electrons in r²SCAN. Beside an H, those must also match the metals that hold the electrons in our DFT code. If that leaves no O or no metal, the most changed one is added, which is that within 4 Å whose 1s level the defect moves most, up or down. In, Ga and Zn count as bonded to O within 2.65, 2.35 and 2.5 Å, and to H within 2.45, 2.2 and 2.25, and H to O within 1.3. Against PySCF's r²SCAN with all electrons in 11 small molecules, the gradients at In, Ga and Zn were on average 10 to 12% too small with the usual potentials, and 2 to 4% with semicore ones, which free the next s and p shells. With either they were about 4% too small at O, and 3% too large at H. In four cells of amorphous InGaZnO₄, semicore potentials raised In's by 10%, Ga's by 9% and Zn's by 4%. No value here is corrected for that. In five defects' cells with the usual potentials, a cutoff of 600 eV or four k-points moved an element's in r²SCAN by under 1% on average. No larger cell was tried, and no second code has repeated a film. Against seven measured couplings of Zn, Ga and O in crystalline oxides and hydroxides, r²SCAN's median miss was 20%, which misses our bar of 15%, LAK's 20% and HSE06's 18%. r²SCAN's were 20 to 26% too small at three Ga, 43% at the one Zn, and up to 17% too large at three O. With semicore potentials, which we tried afterwards, its median miss was 18%. We found none at In or H, or in a film. Sites with no such form, which can be most of them, give no value. Two sites that lead to one form count once, and a quantity is over those that have it in all its methods. The methods share their atoms, so they can agree on a difference that is only the sample's scatter."], "members": [{"member": "In:Ga:Zn = 1:0:2, cooled at 10 K/ps", "note": "Over 7 values, with a standard error of about 0.003.", "r²SCAN": 0.045, "LAK": 0.047, "HSE06": 0.047}, {"member": "In:Ga:Zn = 1:1:2, cooled at 30 K/ps", "note": "Over 8 values, with a standard error of about 0.004. In 1, the form leaves a lasting rearrangement of the film.", "r²SCAN": 0.047, "LAK": 0.049, "HSE06": 0.049}, {"member": "In:Ga:Zn = 1:3:2, cooled at 10 K/ps", "note": "Over 8 values, with a standard error of about 0.009. In 1, the form leaves a lasting rearrangement of the film.", "r²SCAN": 0.066, "LAK": 0.068, "HSE06": 0.067}], "agreement": {"margin": 0.012, "all methods": {"on_each_member's_sign": {"agree": 3, "disagree": 0}, "on_each_pair's_order": {"agree": 2, "disagree": 0, "too_close_to_tell": 1}}, "LAK against r²SCAN": {"on_each_member's_sign": {"agree": 3, "disagree": 0}, "on_each_pair's_order": {"agree": 2, "disagree": 0, "too_close_to_tell": 1}, "mean_difference": 0.002, "mean_absolute_difference_as_percent_of_the_mean_size": 3.8, "mean_absolute_difference_in_changes_between_members_as_percent_of_their_mean_size": 0.0}, "HSE06 against r²SCAN": {"on_each_member's_sign": {"agree": 3, "disagree": 0}, "on_each_pair's_order": {"agree": 2, "disagree": 0, "too_close_to_tell": 1}, "mean_difference": 0.00167, "mean_absolute_difference_as_percent_of_the_mean_size": 3.2, "mean_absolute_difference_in_changes_between_members_as_percent_of_their_mean_size": 4.8}}}, {"quantity": "the mean over a film of the size of ²H's C_Q at an H on metal at charge 0, in MHz", "methods_and_checks": ["Plane-wave PAW DFT in VASP 6.6.1, with the potentials In_d, Ga_d_GW, Zn, O and H, at 450 eV, in a periodic amorphous cell of about 72 metal atoms, made self-consistent at the one k-point (¼, ¼, ¼). Each run begins with a rough one in PBEsol, which in a charged cell gives a BRMIX warning, as it starts from neutral atoms. Every run is a single point at a structure that r²SCAN relaxed in our DFT code, in a cell that a learned potential had quenched. A defect's structure is a minimum from a search about one site. It needn't be the lowest there, nor its charge the stable one. The cell has one defect for about 100 O, and a uniform background cancels any charge. Its O are matched to the perfect film's by the least movement, which also names any vacant site, and a distance from the defect is from the nearest of that site and its H. r²SCAN and LAK are meta-GGAs, and HSE06 is a screened hybrid. A quadrupole coupling, as NMR sees it, is C_Q = eQV_zz/h, where V_zz is the largest principal value in size of the electric field gradient at the nucleus, with the atoms at rest and no spin. η is that tensor's asymmetry, from 0 to 1, and near 1 the sign of C_Q means little. Q is 2.85783 for ²H, −25.58 for ¹⁷O, 772 for ¹¹⁵In, 107 for ⁷¹Ga and 122 for ⁶⁷Zn, in mb (Pyykkö, Mol. Phys. 116, 1328, 2018), the last good to 8%. The cores are frozen, so their polarisation is left out. The atoms described are any H, any hydroxyl's O, the nearest metal to any H on metal and, where electrons are trapped, the nearby metal or pair of metals whose spheres gain most s electrons in r²SCAN. Beside an H, those must also match the metals that hold the electrons in our DFT code. If that leaves no O or no metal, the most changed one is added, which is that within 4 Å whose 1s level the defect moves most, up or down. In, Ga and Zn count as bonded to O within 2.65, 2.35 and 2.5 Å, and to H within 2.45, 2.2 and 2.25, and H to O within 1.3. Against PySCF's r²SCAN with all electrons in 11 small molecules, the gradients at In, Ga and Zn were on average 10 to 12% too small with the usual potentials, and 2 to 4% with semicore ones, which free the next s and p shells. With either they were about 4% too small at O, and 3% too large at H. In four cells of amorphous InGaZnO₄, semicore potentials raised In's by 10%, Ga's by 9% and Zn's by 4%. No value here is corrected for that. In five defects' cells with the usual potentials, a cutoff of 600 eV or four k-points moved an element's in r²SCAN by under 1% on average. No larger cell was tried, and no second code has repeated a film. Against seven measured couplings of Zn, Ga and O in crystalline oxides and hydroxides, r²SCAN's median miss was 20%, which misses our bar of 15%, LAK's 20% and HSE06's 18%. r²SCAN's were 20 to 26% too small at three Ga, 43% at the one Zn, and up to 17% too large at three O. With semicore potentials, which we tried afterwards, its median miss was 18%. We found none at In or H, or in a film. Sites with no such form, which can be most of them, give no value. Two sites that lead to one form count once, and a quantity is over those that have it in all its methods. The methods share their atoms, so they can agree on a difference that is only the sample's scatter."], "members": [{"member": "In:Ga:Zn = 1:0:2, cooled at 10 K/ps", "note": "Over 16 values, with a standard error of about 0.004. In 2, the form lies over another that a wider search found at its site. In 4, the form leaves a lasting rearrangement of the film.", "r²SCAN": 0.051, "LAK": 0.052, "HSE06": 0.052}, {"member": "In:Ga:Zn = 1:1:2, cooled at 30 K/ps", "note": "Over 16 values, with a standard error of about 0.003. In 4, the form leaves a lasting rearrangement of the film.", "r²SCAN": 0.065, "LAK": 0.067, "HSE06": 0.066}, {"member": "In:Ga:Zn = 1:3:2, cooled at 10 K/ps", "note": "Over 16 values, with a standard error of about 0.004. In 2, the form leaves a lasting rearrangement of the film. In 2, the form relaxes to another structure in HSE06.", "r²SCAN": 0.072, "LAK": 0.074, "HSE06": 0.074}], "agreement": {"margin": 0.006, "all methods": {"on_each_member's_sign": {"agree": 3, "disagree": 0}, "on_each_pair's_order": {"agree": 3, "disagree": 0}}, "LAK against r²SCAN": {"on_each_member's_sign": {"agree": 3, "disagree": 0}, "on_each_pair's_order": {"agree": 3, "disagree": 0}, "mean_difference": 0.00167, "mean_absolute_difference_as_percent_of_the_mean_size": 2.7, "mean_absolute_difference_in_changes_between_members_as_percent_of_their_mean_size": 4.8}, "HSE06 against r²SCAN": {"on_each_member's_sign": {"agree": 3, "disagree": 0}, "on_each_pair's_order": {"agree": 3, "disagree": 0}, "mean_difference": 0.00133, "mean_absolute_difference_as_percent_of_the_mean_size": 2.1, "mean_absolute_difference_in_changes_between_members_as_percent_of_their_mean_size": 4.8}}}, {"quantity": "the mean over a film of the size of ¹⁷O's C_Q at a hydroxyl's O at charge +2, in MHz", "methods_and_checks": ["Plane-wave PAW DFT in VASP 6.6.1, with the potentials In_d, Ga_d_GW, Zn, O and H, at 450 eV, in a periodic amorphous cell of about 72 metal atoms, made self-consistent at the one k-point (¼, ¼, ¼). Each run begins with a rough one in PBEsol, which in a charged cell gives a BRMIX warning, as it starts from neutral atoms. Every run is a single point at a structure that r²SCAN relaxed in our DFT code, in a cell that a learned potential had quenched. A defect's structure is a minimum from a search about one site. It needn't be the lowest there, nor its charge the stable one. The cell has one defect for about 100 O, and a uniform background cancels any charge. Its O are matched to the perfect film's by the least movement, which also names any vacant site, and a distance from the defect is from the nearest of that site and its H. r²SCAN and LAK are meta-GGAs, and HSE06 is a screened hybrid. A quadrupole coupling, as NMR sees it, is C_Q = eQV_zz/h, where V_zz is the largest principal value in size of the electric field gradient at the nucleus, with the atoms at rest and no spin. η is that tensor's asymmetry, from 0 to 1, and near 1 the sign of C_Q means little. Q is 2.85783 for ²H, −25.58 for ¹⁷O, 772 for ¹¹⁵In, 107 for ⁷¹Ga and 122 for ⁶⁷Zn, in mb (Pyykkö, Mol. Phys. 116, 1328, 2018), the last good to 8%. The cores are frozen, so their polarisation is left out. The atoms described are any H, any hydroxyl's O, the nearest metal to any H on metal and, where electrons are trapped, the nearby metal or pair of metals whose spheres gain most s electrons in r²SCAN. Beside an H, those must also match the metals that hold the electrons in our DFT code. If that leaves no O or no metal, the most changed one is added, which is that within 4 Å whose 1s level the defect moves most, up or down. In, Ga and Zn count as bonded to O within 2.65, 2.35 and 2.5 Å, and to H within 2.45, 2.2 and 2.25, and H to O within 1.3. Against PySCF's r²SCAN with all electrons in 11 small molecules, the gradients at In, Ga and Zn were on average 10 to 12% too small with the usual potentials, and 2 to 4% with semicore ones, which free the next s and p shells. With either they were about 4% too small at O, and 3% too large at H. In four cells of amorphous InGaZnO₄, semicore potentials raised In's by 10%, Ga's by 9% and Zn's by 4%. No value here is corrected for that. In five defects' cells with the usual potentials, a cutoff of 600 eV or four k-points moved an element's in r²SCAN by under 1% on average. No larger cell was tried, and no second code has repeated a film. Against seven measured couplings of Zn, Ga and O in crystalline oxides and hydroxides, r²SCAN's median miss was 20%, which misses our bar of 15%, LAK's 20% and HSE06's 18%. r²SCAN's were 20 to 26% too small at three Ga, 43% at the one Zn, and up to 17% too large at three O. With semicore potentials, which we tried afterwards, its median miss was 18%. We found none at In or H, or in a film. Sites with no such form, which can be most of them, give no value. Two sites that lead to one form count once, and a quantity is over those that have it in all its methods. The methods share their atoms, so they can agree on a difference that is only the sample's scatter."], "members": [{"member": "In:Ga:Zn = 1:0:2, cooled at 10 K/ps", "note": "Over 7 values, with a standard error of about 0.32.", "r²SCAN": 5.41, "LAK": 5.63, "HSE06": 5.47}, {"member": "In:Ga:Zn = 1:1:2, cooled at 30 K/ps", "note": "Over 8 values, with a standard error of about 0.37. In 1, the form leaves a lasting rearrangement of the film.", "r²SCAN": 5.53, "LAK": 5.74, "HSE06": 5.59}, {"member": "In:Ga:Zn = 1:3:2, cooled at 10 K/ps", "note": "Over 8 values, with a standard error of about 0.45. In 1, the form leaves a lasting rearrangement of the film.", "r²SCAN": 6.33, "LAK": 6.37, "HSE06": 6.4}], "agreement": {"margin": 0.64, "all methods": {"on_each_member's_sign": {"agree": 3, "disagree": 0}, "on_each_pair's_order": {"agree": 1, "disagree": 0, "too_close_to_tell": 2}}, "LAK against r²SCAN": {"on_each_member's_sign": {"agree": 3, "disagree": 0}, "on_each_pair's_order": {"agree": 1, "disagree": 0, "too_close_to_tell": 2}, "mean_difference": 0.157, "mean_absolute_difference_as_percent_of_the_mean_size": 2.7, "mean_absolute_difference_in_changes_between_members_as_percent_of_their_mean_size": null}, "HSE06 against r²SCAN": {"on_each_member's_sign": {"agree": 3, "disagree": 0}, "on_each_pair's_order": {"agree": 2, "disagree": 0, "too_close_to_tell": 1}, "mean_difference": 0.0633, "mean_absolute_difference_as_percent_of_the_mean_size": 1.1, "mean_absolute_difference_in_changes_between_members_as_percent_of_their_mean_size": null}}}, {"quantity": "the mean over a film of the size of ¹⁷O's C_Q at the most changed O within 4 Å at charge 0, in MHz", "methods_and_checks": ["Plane-wave PAW DFT in VASP 6.6.1, with the potentials In_d, Ga_d_GW, Zn, O and H, at 450 eV, in a periodic amorphous cell of about 72 metal atoms, made self-consistent at the one k-point (¼, ¼, ¼). Each run begins with a rough one in PBEsol, which in a charged cell gives a BRMIX warning, as it starts from neutral atoms. Every run is a single point at a structure that r²SCAN relaxed in our DFT code, in a cell that a learned potential had quenched. A defect's structure is a minimum from a search about one site. It needn't be the lowest there, nor its charge the stable one. The cell has one defect for about 100 O, and a uniform background cancels any charge. Its O are matched to the perfect film's by the least movement, which also names any vacant site, and a distance from the defect is from the nearest of that site and its H. r²SCAN and LAK are meta-GGAs, and HSE06 is a screened hybrid. A quadrupole coupling, as NMR sees it, is C_Q = eQV_zz/h, where V_zz is the largest principal value in size of the electric field gradient at the nucleus, with the atoms at rest and no spin. η is that tensor's asymmetry, from 0 to 1, and near 1 the sign of C_Q means little. Q is 2.85783 for ²H, −25.58 for ¹⁷O, 772 for ¹¹⁵In, 107 for ⁷¹Ga and 122 for ⁶⁷Zn, in mb (Pyykkö, Mol. Phys. 116, 1328, 2018), the last good to 8%. The cores are frozen, so their polarisation is left out. The atoms described are any H, any hydroxyl's O, the nearest metal to any H on metal and, where electrons are trapped, the nearby metal or pair of metals whose spheres gain most s electrons in r²SCAN. Beside an H, those must also match the metals that hold the electrons in our DFT code. If that leaves no O or no metal, the most changed one is added, which is that within 4 Å whose 1s level the defect moves most, up or down. In, Ga and Zn count as bonded to O within 2.65, 2.35 and 2.5 Å, and to H within 2.45, 2.2 and 2.25, and H to O within 1.3. Against PySCF's r²SCAN with all electrons in 11 small molecules, the gradients at In, Ga and Zn were on average 10 to 12% too small with the usual potentials, and 2 to 4% with semicore ones, which free the next s and p shells. With either they were about 4% too small at O, and 3% too large at H. In four cells of amorphous InGaZnO₄, semicore potentials raised In's by 10%, Ga's by 9% and Zn's by 4%. No value here is corrected for that. In five defects' cells with the usual potentials, a cutoff of 600 eV or four k-points moved an element's in r²SCAN by under 1% on average. No larger cell was tried, and no second code has repeated a film. Against seven measured couplings of Zn, Ga and O in crystalline oxides and hydroxides, r²SCAN's median miss was 20%, which misses our bar of 15%, LAK's 20% and HSE06's 18%. r²SCAN's were 20 to 26% too small at three Ga, 43% at the one Zn, and up to 17% too large at three O. With semicore potentials, which we tried afterwards, its median miss was 18%. We found none at In or H, or in a film. Sites with no such form, which can be most of them, give no value. Two sites that lead to one form count once, and a quantity is over those that have it in all its methods. The methods share their atoms, so they can agree on a difference that is only the sample's scatter."], "members": [{"member": "In:Ga:Zn = 1:0:2, cooled at 10 K/ps", "note": "Over 8 values, with a standard error of about 0.45. In 1, the form lies over another that a wider search found at its site. In 2, the form leaves a lasting rearrangement of the film.", "r²SCAN": 3.62, "LAK": 3.42, "HSE06": 3.79}, {"member": "In:Ga:Zn = 1:1:2, cooled at 30 K/ps", "note": "Over 8 values, with a standard error of about 0.50. In 2, the form leaves a lasting rearrangement of the film.", "r²SCAN": 2.67, "LAK": 2.51, "HSE06": 2.77}, {"member": "In:Ga:Zn = 1:3:2, cooled at 10 K/ps", "note": "Over 8 values, with a standard error of about 0.35. In 1, the form leaves a lasting rearrangement of the film. In 1, the form relaxes to another structure in HSE06.", "r²SCAN": 4.22, "LAK": 3.96, "HSE06": 4.36}], "agreement": {"margin": 0.71, "all methods": {"on_each_member's_sign": {"agree": 3, "disagree": 0}, "on_each_pair's_order": {"agree": 2, "disagree": 0, "too_close_to_tell": 1}}, "LAK against r²SCAN": {"on_each_member's_sign": {"agree": 3, "disagree": 0}, "on_each_pair's_order": {"agree": 2, "disagree": 0, "too_close_to_tell": 1}, "mean_difference": -0.207, "mean_absolute_difference_as_percent_of_the_mean_size": 5.9, "mean_absolute_difference_in_changes_between_members_as_percent_of_their_mean_size": 6.5}, "HSE06 against r²SCAN": {"on_each_member's_sign": {"agree": 3, "disagree": 0}, "on_each_pair's_order": {"agree": 2, "disagree": 0, "too_close_to_tell": 1}, "mean_difference": 0.137, "mean_absolute_difference_as_percent_of_the_mean_size": 3.9, "mean_absolute_difference_in_changes_between_members_as_percent_of_their_mean_size": 4.5}}}, {"quantity": "the mean over a film of the size of ⁶⁷Zn's C_Q at the nearest metal to an H on metal at charge +2, in MHz", "methods_and_checks": ["Plane-wave PAW DFT in VASP 6.6.1, with the potentials In_d, Ga_d_GW, Zn, O and H, at 450 eV, in a periodic amorphous cell of about 72 metal atoms, made self-consistent at the one k-point (¼, ¼, ¼). Each run begins with a rough one in PBEsol, which in a charged cell gives a BRMIX warning, as it starts from neutral atoms. Every run is a single point at a structure that r²SCAN relaxed in our DFT code, in a cell that a learned potential had quenched. A defect's structure is a minimum from a search about one site. It needn't be the lowest there, nor its charge the stable one. The cell has one defect for about 100 O, and a uniform background cancels any charge. Its O are matched to the perfect film's by the least movement, which also names any vacant site, and a distance from the defect is from the nearest of that site and its H. r²SCAN and LAK are meta-GGAs, and HSE06 is a screened hybrid. A quadrupole coupling, as NMR sees it, is C_Q = eQV_zz/h, where V_zz is the largest principal value in size of the electric field gradient at the nucleus, with the atoms at rest and no spin. η is that tensor's asymmetry, from 0 to 1, and near 1 the sign of C_Q means little. Q is 2.85783 for ²H, −25.58 for ¹⁷O, 772 for ¹¹⁵In, 107 for ⁷¹Ga and 122 for ⁶⁷Zn, in mb (Pyykkö, Mol. Phys. 116, 1328, 2018), the last good to 8%. The cores are frozen, so their polarisation is left out. The atoms described are any H, any hydroxyl's O, the nearest metal to any H on metal and, where electrons are trapped, the nearby metal or pair of metals whose spheres gain most s electrons in r²SCAN. Beside an H, those must also match the metals that hold the electrons in our DFT code. If that leaves no O or no metal, the most changed one is added, which is that within 4 Å whose 1s level the defect moves most, up or down. In, Ga and Zn count as bonded to O within 2.65, 2.35 and 2.5 Å, and to H within 2.45, 2.2 and 2.25, and H to O within 1.3. Against PySCF's r²SCAN with all electrons in 11 small molecules, the gradients at In, Ga and Zn were on average 10 to 12% too small with the usual potentials, and 2 to 4% with semicore ones, which free the next s and p shells. With either they were about 4% too small at O, and 3% too large at H. In four cells of amorphous InGaZnO₄, semicore potentials raised In's by 10%, Ga's by 9% and Zn's by 4%. No value here is corrected for that. In five defects' cells with the usual potentials, a cutoff of 600 eV or four k-points moved an element's in r²SCAN by under 1% on average. No larger cell was tried, and no second code has repeated a film. Against seven measured couplings of Zn, Ga and O in crystalline oxides and hydroxides, r²SCAN's median miss was 20%, which misses our bar of 15%, LAK's 20% and HSE06's 18%. r²SCAN's were 20 to 26% too small at three Ga, 43% at the one Zn, and up to 17% too large at three O. With semicore potentials, which we tried afterwards, its median miss was 18%. We found none at In or H, or in a film. Sites with no such form, which can be most of them, give no value. Two sites that lead to one form count once, and a quantity is over those that have it in all its methods. The methods share their atoms, so they can agree on a difference that is only the sample's scatter."], "members": [{"member": "In:Ga:Zn = 1:0:2, cooled at 10 K/ps", "note": "Over 6 values, with a standard error of about 2.9.", "r²SCAN": 19.4, "LAK": 19.7, "HSE06": 20.0}, {"member": "In:Ga:Zn = 1:1:2, cooled at 30 K/ps", "note": "Over 6 values, with a standard error of about 3.0. In 1, the form leaves a lasting rearrangement of the film.", "r²SCAN": 25.2, "LAK": 25.3, "HSE06": 26.2}], "agreement": {"margin": 4.2, "all methods": {"on_each_member's_sign": {"agree": 2, "disagree": 0}, "on_each_pair's_order": {"agree": 1, "disagree": 0}}, "LAK against r²SCAN": {"on_each_member's_sign": {"agree": 2, "disagree": 0}, "on_each_pair's_order": {"agree": 1, "disagree": 0}, "mean_difference": 0.2, "mean_absolute_difference_as_percent_of_the_mean_size": 0.9, "mean_absolute_difference_in_changes_between_members_as_percent_of_their_mean_size": 3.4}, "HSE06 against r²SCAN": {"on_each_member's_sign": {"agree": 2, "disagree": 0}, "on_each_pair's_order": {"agree": 1, "disagree": 0}, "mean_difference": 0.8, "mean_absolute_difference_as_percent_of_the_mean_size": 3.6, "mean_absolute_difference_in_changes_between_members_as_percent_of_their_mean_size": 6.9}}}, {"quantity": "the mean over a film of the size of ⁶⁷Zn's C_Q at the nearest metal to an H on metal at charge 0, in MHz", "methods_and_checks": ["Plane-wave PAW DFT in VASP 6.6.1, with the potentials In_d, Ga_d_GW, Zn, O and H, at 450 eV, in a periodic amorphous cell of about 72 metal atoms, made self-consistent at the one k-point (¼, ¼, ¼). Each run begins with a rough one in PBEsol, which in a charged cell gives a BRMIX warning, as it starts from neutral atoms. Every run is a single point at a structure that r²SCAN relaxed in our DFT code, in a cell that a learned potential had quenched. A defect's structure is a minimum from a search about one site. It needn't be the lowest there, nor its charge the stable one. The cell has one defect for about 100 O, and a uniform background cancels any charge. Its O are matched to the perfect film's by the least movement, which also names any vacant site, and a distance from the defect is from the nearest of that site and its H. r²SCAN and LAK are meta-GGAs, and HSE06 is a screened hybrid. A quadrupole coupling, as NMR sees it, is C_Q = eQV_zz/h, where V_zz is the largest principal value in size of the electric field gradient at the nucleus, with the atoms at rest and no spin. η is that tensor's asymmetry, from 0 to 1, and near 1 the sign of C_Q means little. Q is 2.85783 for ²H, −25.58 for ¹⁷O, 772 for ¹¹⁵In, 107 for ⁷¹Ga and 122 for ⁶⁷Zn, in mb (Pyykkö, Mol. Phys. 116, 1328, 2018), the last good to 8%. The cores are frozen, so their polarisation is left out. The atoms described are any H, any hydroxyl's O, the nearest metal to any H on metal and, where electrons are trapped, the nearby metal or pair of metals whose spheres gain most s electrons in r²SCAN. Beside an H, those must also match the metals that hold the electrons in our DFT code. If that leaves no O or no metal, the most changed one is added, which is that within 4 Å whose 1s level the defect moves most, up or down. In, Ga and Zn count as bonded to O within 2.65, 2.35 and 2.5 Å, and to H within 2.45, 2.2 and 2.25, and H to O within 1.3. Against PySCF's r²SCAN with all electrons in 11 small molecules, the gradients at In, Ga and Zn were on average 10 to 12% too small with the usual potentials, and 2 to 4% with semicore ones, which free the next s and p shells. With either they were about 4% too small at O, and 3% too large at H. In four cells of amorphous InGaZnO₄, semicore potentials raised In's by 10%, Ga's by 9% and Zn's by 4%. No value here is corrected for that. In five defects' cells with the usual potentials, a cutoff of 600 eV or four k-points moved an element's in r²SCAN by under 1% on average. No larger cell was tried, and no second code has repeated a film. Against seven measured couplings of Zn, Ga and O in crystalline oxides and hydroxides, r²SCAN's median miss was 20%, which misses our bar of 15%, LAK's 20% and HSE06's 18%. r²SCAN's were 20 to 26% too small at three Ga, 43% at the one Zn, and up to 17% too large at three O. With semicore potentials, which we tried afterwards, its median miss was 18%. We found none at In or H, or in a film. Sites with no such form, which can be most of them, give no value. Two sites that lead to one form count once, and a quantity is over those that have it in all its methods. The methods share their atoms, so they can agree on a difference that is only the sample's scatter."], "members": [{"member": "In:Ga:Zn = 1:0:2, cooled at 10 K/ps", "note": "Over 13 values, with a standard error of about 1.6. In 2, the form lies over another that a wider search found at its site. In 3, the form leaves a lasting rearrangement of the film.", "r²SCAN": 18.0, "LAK": 18.3, "HSE06": 18.5}, {"member": "In:Ga:Zn = 1:1:2, cooled at 30 K/ps", "note": "Over 7 values, with a standard error of about 2.8. In 1, the form leaves a lasting rearrangement of the film.", "r²SCAN": 19.6, "LAK": 19.9, "HSE06": 20.0}, {"member": "In:Ga:Zn = 1:3:2, cooled at 10 K/ps", "note": "Over 4 values, with a standard error of about 6.5.", "r²SCAN": 20.4, "LAK": 20.8, "HSE06": 20.9}], "agreement": {"margin": 9.2, "all methods": {"on_each_member's_sign": {"agree": 3, "disagree": 0}, "on_each_pair's_order": {"agree": 0, "disagree": 0, "too_close_to_tell": 3}}, "LAK against r²SCAN": {"on_each_member's_sign": {"agree": 3, "disagree": 0}, "on_each_pair's_order": {"agree": 0, "disagree": 0, "too_close_to_tell": 3}, "mean_difference": 0.333, "mean_absolute_difference_as_percent_of_the_mean_size": 1.7, "mean_absolute_difference_in_changes_between_members_as_percent_of_their_mean_size": null}, "HSE06 against r²SCAN": {"on_each_member's_sign": {"agree": 3, "disagree": 0}, "on_each_pair's_order": {"agree": 0, "disagree": 0, "too_close_to_tell": 3}, "mean_difference": 0.467, "mean_absolute_difference_as_percent_of_the_mean_size": 2.4, "mean_absolute_difference_in_changes_between_members_as_percent_of_their_mean_size": null}}}]}